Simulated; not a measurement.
{"formula": "C6H16Cl2P2Sn", "space_group": "P-1", "property": "Bader charges", "method": {"name": "r²SCAN+rVV10, with Bader's analysis of the density", "program": "our DFT code", "known_error": "In our tests on over 100 crystals, our DFT code's and VASP's mean charges of an element differed by 0.01 e in the median, and by about 0.3 e at most, in perchlorates, where our DFT code's match a calculation with all the electrons."}, "notes": ["Sites are numbered by element in the order of the structure's list, and are given only where an element's atoms differ by 0.05 e or more.", "A Bader charge is not an oxidation state: in a salt it's usually smaller, and in an alloy it also counts how the atoms share the space.", "Our own script averages the atoms' charges, and gives any maximum of the density on a bond between two like atoms of a non-metal or metalloid to those atoms.", "The values leave out spin–orbit coupling.", "The remaining notes are on the crystal's structure and ground state.", "In a crystal of molecules, the gap in r²SCAN+rVV10 was typically 35 to 45% narrower than by G₀W₀ in our tests."], "structure": {"cell": {"a": 7.326, "b": 7.757, "c": 11.011, "alpha": 74.75, "beta": 80.12, "gamma": 76.86}, "sites": [["Sn", "2i", 0.0157, 0.0495, 0.278], ["C", "2i", 0.0234, 0.4561, 0.7158], ["C", "2i", 0.2597, 0.6389, 0.5083], ["C", "2i", 0.2932, 0.7684, 1.0001], ["C", "2i", 0.3662, 0.5463, 0.7609], ["C", "2i", 0.4311, 0.0558, 0.8082], ["C", "2i", 0.4672, 0.699, 0.7595], ["P", "2i", 0.1618, 0.6332, 0.6715], ["P", "2i", 0.3059, 0.872, 0.8316], ["H", "2i", 0.0023, 0.5831, 0.1811], ["H", "2i", 0.0992, 0.3395, 0.6775], ["H", "2i", 0.1109, 0.4907, 0.3234], ["H", "2i", 0.1461, 0.6949, 0.4487], ["H", "2i", 0.2007, 0.8632, 0.0523], ["H", "2i", 0.2351, 0.6449, 0.02], ["H", "2i", 0.3126, 0.4824, 0.8576], ["H", "2i", 0.3234, 0.5004, 0.4991], ["H", "2i", 0.3454, 0.1562, 0.8585], ["H", "2i", 0.3633, 0.7276, 0.4799], ["H", "2i", 0.4352, 0.7372, 0.0285], ["H", "2i", 0.4101, 0.352, 0.1876], ["H", "2i", 0.4618, 0.4393, 0.7206], ["H", "2i", 0.434, 0.9977, 0.1533], ["H", "2i", 0.4541, 0.116, 0.7069], ["H", "2i", 0.4831, 0.2331, 0.337], ["Cl", "2i", 0.1453, 0.2733, 0.0621], ["Cl", "2i", 0.2257, 0.0976, 0.5209]], "relaxed_in": "r²SCAN+rVV10", "starting_structure": "a measured one from the Crystallography Open Database"}, "values": {"mean_charges_e": {"Sn": 0.99, "C": -0.68, "P": 1.73, "H": 0.07, "Cl": -0.74}, "charges_of_unlike_sites_e": {"C1": -0.72, "C2": -0.7, "C3": -0.7, "C4": -0.61, "C5": -0.72, "C6": -0.63, "H1": 0.1, "H2": 0.07, "H3": 0.06, "H4": 0.08, "H5": 0.06, "H6": 0.08, "H7": 0.08, "H8": 0.05, "H9": 0.08, "H10": 0.07, "H11": 0.06, "H12": 0.07, "H13": 0.04, "H14": 0.08, "H15": 0.06, "H16": 0.08}, "mean_basin_volumes_Å3": {"Sn": 27.9, "C": 12.0, "P": 12.1, "H": 6.3, "Cl": 32.6}}, "ground_state": {"method": "r²SCAN+rVV10", "program": "our DFT code", "energy_above_hull_meV_per_atom": 18, "magnetic_order": "none"}, "run_times": {"this_property": ["Our DFT code, r²SCAN+rVV10 single point with Bader charges (54 atoms, 75 k-points): 29 s on 16 vCPUs (Intel Xeon)."]}}